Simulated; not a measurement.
{"formula": "ZnBeS2", "space_group": "P-4m2", "property": "Seebeck coefficient against doping and temperature", "of": {"carriers": "electrons"}, "method": {"name": "Boltzmann equation at a constant relaxation time, on HSE06's bands with spin–orbit coupling, as our own script fitted them to its levels and r²SCAN's", "program": "The DFT code and BoltzTraP2 26.3.1", "known_error": "In our only tests with gaps over 1 eV in r²SCAN, on three oxides and TiCoSb, whose gaps reach 2.2 eV, it fell short of all 14 measured coefficients, typically by a third."}, "notes": ["BoltzTraP2 interpolated the bands from 217 k-points that symmetry leaves distinct, and misses further points near the edges by about 1 meV.", "Each mass is that of one parabolic band with as many electrons and the same conductivity or Seebeck coefficient.", "The values without an axis are for grains of all orientations side by side.", "While one sign of carrier conducts, the coefficient depends on how the relaxation time changes with energy, and not on its length. The second set of values has scattering in proportion to the density of states, which in doped crystals missed measurements by more, nearly always falling short, and sometimes had the wrong sign.", "The highest power factor is sought among the dopings of 10¹⁷ to 10²¹ per cm³ that give the coefficient the carriers' own sign, and leave the Fermi level within 0.5 eV of the gap.", "Doping only moves the Fermi level in the static crystal's bands, which is crude at 10²¹ per cm³. Phonon drag and polarons are left out, and whether the crystal can be so doped or so heated isn't calculated.", "The remaining notes are on the crystal's structure and ground state.", "The gap in r²SCAN is typically 20 to 30% too narrow, by our tests."], "values": {"net_doping_per_cm3": [1e+18, 1e+19, 1e+20, 1e+21], "seebeck_coefficient_microvolt_per_K": {"300 K": [-472, -280, -123, -33], "600 K": [-581, -384, -200, -66], "900 K": [-641, -444, -252, -97]}, "seebeck_coefficient_with_scattering_by_density_of_states_microvolt_per_K": {"300 K": [-390, -204, -70, -17], "600 K": [-504, -310, -140, -36], "900 K": [-570, -374, -190, -55]}, "seebeck_coefficient_by_axis_microvolt_per_K": {"a": {"300 K": [-483, -291, -132, -34], "600 K": [-592, -396, -209, -68], "900 K": [-650, -452, -260, -99]}, "c": {"300 K": [-460, -268, -110, -31], "600 K": [-565, -369, -186, -62], "900 K": [-627, -429, -240, -92]}}, "conductivity_over_relaxation_time_1e18_per_ohm_m_s": {"300 K": [0.061, 0.61, 6.0, 53], "600 K": [0.059, 0.59, 5.8, 52], "900 K": [0.057, 0.57, 5.6, 51]}, "conductivity_over_relaxation_time_by_axis_1e18_per_ohm_m_s": {"a": {"300 K": [0.049, 0.49, 5.2, 52], "600 K": [0.052, 0.52, 5.3, 52], "900 K": [0.052, 0.52, 5.2, 51]}, "c": {"300 K": [0.086, 0.85, 7.5, 54], "600 K": [0.074, 0.73, 6.8, 53], "900 K": [0.066, 0.66, 6.3, 52]}}, "fermi_level_above_the_conduction_band_bottom_eV": {"300 K": [-0.07, 0.0, 0.09, 0.35], "600 K": [-0.2, -0.08, 0.06, 0.34], "900 K": [-0.36, -0.18, 0.01, 0.32]}, "conductivity_mass_in_electron_masses": {"300 K": [0.46, 0.46, 0.47, 0.53], "600 K": [0.48, 0.48, 0.49, 0.54], "900 K": [0.5, 0.5, 0.5, 0.55]}, "seebeck_mass_in_electron_masses": {"300 K": [0.85, 0.87, 1.0, 1.1], "600 K": [0.99, 0.99, 1.0, 1.1], "900 K": [1.0, 1.1, 1.1, 1.2]}, "highest_power_factor_over_relaxation_time_1e10_W_per_m_K2_s": {"300 K": 9.1, "600 K": 27, "900 K": 49}, "doping_at_that_power_factor_per_cm3": {"300 K": 1e+20, "600 K": 3e+20, "900 K": 6e+20}, "seebeck_coefficient_at_that_power_factor_microvolt_per_K": {"300 K": -103, "600 K": -128, "900 K": -126}, "gap_of_these_bands_eV": 4.08}, "structure": {"cell": {"a": 3.608, "c": 5.189}, "sites": [["Zn", "1a", 0, 0, 0], ["Be", "1c", 0.5, 0.5, 0.5], ["S", "2g", 0, 0.5, 0.2772]], "relaxed_in": "r²SCAN", "starting_structure": "a calculated one from the Open Quantum Materials Database"}, "ground_state": {"method": "r²SCAN", "program": "dft", "energy_above_hull_meV_per_atom": 32, "magnetic_order": "none"}, "notes_on_the_results": {"notes": ["The bands are r²SCAN's, corrected by a fit to HSE06's own levels at 64 k-points. Near the edges the fit misses a point that is left out of it by about 2 meV, on average.", "The bands have a gap of 4.08 eV, against a gap of 3.49 eV in r²SCAN with spin–orbit coupling.", "Within 0.3 eV of their bottom, the conduction bands have minima at M (one valley), at M (one valley, 0.02 eV higher) and at Γ (one valley, 0.08 eV higher). Valleys with a barrier of under 15 meV between them count as one."]}, "run_times": {"this_property": ["r²SCAN+SOC single point with band energies, 5 runs (4 atoms, 150 k-points): from 10 s (bands at 3 k-points) to 24 s (bands at 80 k-points) on 4 vCPUs (Intel Xeon), summing to 87 s.", "Gaussian-process model of a hybrid's correction to the bands, 3 runs: 1 s each on 4 vCPUs (AMD EPYC), summing to 3 s.", "HSE06+SOC single point with band energies, 2 runs (4 atoms, 72 k-points, light settings): 31 s (bands at 28 k-points) and 33 s (bands at 20 k-points) on 16 vCPUs (Intel Xeon).", "BoltzTraP2, band interpolation and Boltzmann transport (4 atoms, 12 bands, 217 irreducible k-points): 5 s on 4 vCPUs (AMD EPYC).", "BoltzTraP2, band interpolation and search for valleys (4 atoms, 12 bands, 217 irreducible k-points): 3 s on 4 vCPUs (AMD EPYC).", "Together these used 24 vCPU-minutes."]}}